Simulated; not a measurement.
{"formula": "C4H2OS4", "space_group": "P2_1/c", "property": "orbital make-up of the electronic states", "method": {"name": "r²SCAN+rVV10, with Löwdin's projections of the states", "program": "our DFT code", "known_error": "In our tests on 61 crystals, our DFT code and VASP agreed within 0.05 eV on a centre and 1 point on a share nine times in ten, but another choice of orbitals often changes a share by 10 to 60% of itself, and typically moves a centre by 0.1 eV, or by 0.3 for an early metal's d and 0.7 for a metal's p."}, "notes": ["Our DFT code projects the states on free atoms' orbitals, made orthogonal by Löwdin's method, and our own script averages over energy, so counts and shares are approximate.", "A shell's centre is the mean energy of the middle 80% of its filled states, over all its element's atoms, and its marks are the means around their 10% and 90% points. Its count includes its share of the bonds, so a formally empty shell has one too.", "Energies are from the valence-band top, and states are counted down to −12 eV. A shell may have gaps between its marks, so its centre is a mean and needn't be a level. Weight in a distant band can pull a mark far out, and the centre too.", "The shares of the highest filled and the lowest empty state are means over any states that are degenerate with them. Those within 0.3 eV can differ, since a flatter band nearby can outweigh that state.", "The rest of the states lies in shells that aren't named, such as most elements' outer s, or in no orbital, as between the atoms.", "The remaining notes are on the crystal's structure and ground state.", "In a crystal of molecules, the gap in r²SCAN+rVV10 was typically 35 to 45% narrower than by G₀W₀ in our tests."], "caution": "Some of these results are doubtful; see the notes after them.", "structure": {"cell": {"a": 7.743, "b": 3.892, "c": 21.301, "beta": 97.52}, "sites": [["C", "4e", 0.0194, 0.2326, 0.1003], ["C", "4e", 0.2233, 0.0472, 0.8428], ["C", "4e", 0.2873, 0.0435, 0.9051], ["C", "4e", 0.4493, 0.6306, 0.6526], ["H", "4e", 0.3439, 0.6991, 0.1617], ["H", "4e", 0.4111, 0.1379, 0.1557], ["O", "4e", 0.1497, 0.1224, 0.5886], ["S", "4e", 0.0157, 0.6118, 0.3215], ["S", "4e", 0.1578, 0.6231, 0.4578], ["S", "4e", 0.3593, 0.2136, 0.7904], ["S", "4e", 0.4963, 0.2125, 0.9264]], "relaxed_in": "r²SCAN+rVV10", "starting_structure": "a measured one from the Crystallography Open Database"}, "values": {"filled_shells": {"C 2p": {"electrons_per_atom": 2.6, "centre_eV": -6.31, "lower_mark_eV": -10.2, "upper_mark_eV": -2.6}, "H 1s": {"electrons_per_atom": 0.6, "centre_eV": -6.91, "lower_mark_eV": -11.1, "upper_mark_eV": -3.2}, "O 2p": {"electrons_per_atom": 4.5, "centre_eV": -4.99, "lower_mark_eV": -8.0, "upper_mark_eV": -2.1}, "S 3p": {"electrons_per_atom": 3.8, "centre_eV": -4.09, "lower_mark_eV": -8.3, "upper_mark_eV": -1.1}}, "shares_within_0.3_eV_of_the_valence_band_top_percent": {"S 3p": 58, "C 2p": 31, "O 2p": 5, "H 1s": 2, "the rest": 3}, "shares_within_0.3_eV_of_the_conduction_band_bottom_percent": {"C 2p": 40, "S 3p": 26, "O 2p": 16, "the rest": 18}, "shares_of_the_highest_filled_state_percent": {"S 3p": 58, "C 2p": 33, "O 2p": 5, "H 1s": 2, "the rest": 2}, "shares_of_the_lowest_empty_state_percent": {"C 2p": 42, "S 3p": 23, "O 2p": 16, "the rest": 19}}, "ground_state": {"method": "r²SCAN+rVV10", "program": "our DFT code", "energy_above_hull_meV_per_atom": 284, "magnetic_order": "none"}, "notes_on_the_results": {"notes": ["What a shell has below the lowest energy that is counted, as in the 2s bands of N, O and F, is left out, so its count can be short. That limit may run through a band here, so the marks and centres of C 2p and H 1s may depend on it.", "The remaining notes are on the crystal's structure and ground state.", "Its volume ends 5% smaller than in the measured structure from which it began. The calculation leaves out thermal and zero-point expansion."]}, "run_times": {"this_property": ["Our DFT code, r²SCAN+rVV10 single point with density of states (44 atoms, 84 k-points, 336-point k-mesh for the density of states): 71 s on 16 vCPUs (AMD EPYC)."]}}